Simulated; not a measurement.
{"formula": "CaZn3(CO3)4", "space_group": "R32", "property": "band gap under pressure", "method": {"name": "r²SCAN, from cells of slightly less and more volume with the shape and atoms relaxed, at 0 K", "program": "dft", "known_error": "In our tests of r²SCAN on nine mostly stiff crystals without moments, the gap's dE/d ln V was on average 1.0 eV from the measured one and its dE/dP 7 meV per GPa, though a soft crystal's error per GPa can be many times that."}, "notes": ["The remaining notes are on the crystal's structure and ground state.", "The gap in r²SCAN is typically 20 to 30% too narrow, by our tests."], "structure": {"cell": {"a": 9.53, "c": 7.807}, "sites": [["Ca", "3a", 0, 0, 0], ["Zn", "9d", 0.5379, 0, 0], ["C", "3b", 0, 0, 0.5], ["C", "9e", 0.4581, 0, 0.5], ["O", "9e", 0.5932, 0, 0.5], ["O", "9e", 0.8651, 0, 0.5], ["O", "18f", 0.0076, 0.2054, 0.1807]], "relaxed_in": "r²SCAN", "starting_structure": "a calculated one from the Alexandria database"}, "values": {"gap_slope_with_pressure_meV_per_GPa": 22.1, "gap_slope_with_log_volume_eV": -2.58, "least_direct_gap_slope_with_log_volume_eV": -2.9, "hydrostatic_bulk_modulus_GPa": 116}, "ground_state": {"method": "r²SCAN", "program": "dft", "energy_above_hull_meV_per_atom": 16, "band_gap_eV": 4.61, "magnetic_order": "none"}, "notes_on_the_results": {"notes": ["With 2% less and more volume (steps of 0.02 in ln V), and the shape and atoms relaxed, the pressure changes by +2.44 and −2.22 GPa, which is a bulk modulus of 116 GPa. Each 1% of volume changes a by 0.20% and c by 0.60%.", "The r²SCAN gap changes by +48 meV when squeezed and by −55 meV when stretched, so dE/d ln V is −2.58 eV and dE/dP is 22.1 meV per GPa.", "The least direct gap changes by +55 meV when squeezed and by −61 meV when stretched, so its dE/d ln V is −2.90 eV and its dE/dP is 24.9 meV per GPa."]}, "run_times": {"this_property": ["r²SCAN relaxation in a fixed cell, 5 runs (20 atoms, 176 k-points): from 13 s (3 steps) to 18 s (2 steps) on 16 vCPUs, summing to 79 s.", "r²SCAN single point with band energies, 3 runs (20 atoms, 54 k-points, bands at 35 k-points): 26 to 27 s each on 4 vCPUs (Intel Xeon), summing to 79 s.", "Together these used 26 vCPU-minutes."]}}